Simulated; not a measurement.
{"formula": "V2GeC", "space_group": "P6_3/mmc", "property": "the elastic constants, and the bulk, shear and Young's moduli", "method": {"name": "small strains, starting from the crystal as relaxed in LAK", "program": "VASP 6.6.1", "run_in": "LAK", "as_run": ["VASP strained the relaxed crystal, in LAK."], "in_general": "The cell is strained slightly along each independent direction, its atoms are relaxed, and the elastic constants are read from the stresses, in the ground state's own method and magnetic order. The moduli are Hill's means for a dense polycrystal at 0 K. They say how a perfect crystal gives at first, and nothing of when it yields or breaks. Our DFT code, VASP or ABINIT gives the forces and stresses, and our own scripts fit the constants to them. Outside our DFT code they also relax the atoms, and they correct VASP's stress for its cutoff."}, "notes": ["VASP strained the relaxed crystal, in LAK."], "values": {"bulk_modulus_in_GPa": 195, "shear_modulus_in_GPa": 111, "Young's_modulus_in_GPa": 280}, "structure": {"cell": {"a": 3.023, "c": 12.14}, "sites": [["V", "4f", "1/3", "2/3", 0.5887], ["Ge", "2c", "1/3", "2/3", 0.25], ["C", "2a", 0, 0, 0]], "relaxed_in": "LAK", "starting_structure": "a calculated one from the Materials Project"}, "notes_on_the_results": {"notes": ["Elastic constants in GPa (atoms relaxed under strains of about 2%, x along a and y in the plane of a and b): C₁₁ = 305, C₁₂ = 125, C₁₃ = 148, C₃₃ = 305, C₄₄ = 166.", "A polycrystal, by Hill's mean: bulk modulus 195 GPa, shear modulus 111 GPa, Young's modulus 280 GPa, Poisson's ratio 0.26."]}, "run_times": {"this_calculation": ["The learned potential PET-OMat, finite-difference Hessian to precondition DFT's relaxation, 4 runs (8 atoms): 10 to 13 s each on 4 vCPUs (Intel Xeon), summing to 45 s.", "VASP, LAK relaxation in a fixed cell for the elastic constants, 2 runs (8 atoms, 2,904 k-points): 9.3 min (2 steps) and 12 min (4 steps) on 16 vCPUs (AMD EPYC).", "VASP, LAK relaxation in a fixed cell for the elastic constants, 2 runs (8 atoms, 2,904 k-points): 34 min (5 steps) and 52 min (6 steps) on 32 vCPUs (AMD EPYC).", "Together these used 52 vCPU-hours."]}}